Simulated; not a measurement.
{"formula": "IrS2", "space_group": "Pnma", "property": "band gap", "method": {"name": "HSE06, without phonons or spin–orbit coupling, but for the values that name the coupling", "program": "dft", "known_error": "In our tests on nine compounds of Pd, Pt or Ir without moments, none an oxide, fluoride or chloride, HSE06 missed the measured gap by 0.3 eV on average, either way."}, "notes": ["In our tests on eight semiconductors of Ru or Ir, HSE06's gaps were 0.3 eV wider than measured on average, and r²SCAN's were the nearer in six.", "HSE06's band edges were sought on its k-mesh, at points where the ground state's bands lie at or near their edges, and where its own levels pointed to a narrower gap. So a place that symmetry doesn't fix is usually taken from those bands, and is only rough.", "The change that spin–orbit coupling makes to the gap is from HSE06 made self-consistent with it.", "Coordinates of k are in the reciprocal axes of the conventional cell."], "caution": "The crystal's structure or ground state is in some doubt; see the notes after the results.", "structure": {"cell": {"a": 19.949, "b": 3.58, "c": 5.655}, "sites": [["Ir", "4c", 0.0773, 0.25, 0.0733], ["Ir", "4c", 0.3038, 0.25, 0.0588], ["S", "4c", 0.1237, 0.25, 0.4531], ["S", "4c", 0.2633, 0.25, 0.6792], ["S", "4c", 0.3591, 0.25, 0.4366], ["S", "4c", 0.4914, 0.25, 0.723]], "relaxed_in": "r²SCAN", "starting_structure": "a measured one from the Crystallography Open Database"}, "values": {"band_gap_eV": 1.13, "gap_type": "indirect", "valence_top_at": "near k = (0.08, 0.15, 0.19)", "conduction_bottom_at": "near k = (0, 0, 0.1)", "least_direct_gap_eV": 1.2, "least_direct_gap_at": "Γ", "band_gap_with_spin_orbit_eV": 1.12, "least_direct_gap_with_spin_orbit_eV": 1.18}, "measured": ["Measured: band gap 0.9 eV (powder, 300 K, optical absorption).", "Measured: optical gap 0.9 eV (298 K).", "Measured: optical gap 0.9 eV (300 K, direct).", "Measured: optical gap 0.9 eV (orthorhombic, polycrystal, p-type)."], "ground_state": {"method": "r²SCAN", "program": "dft", "energy_above_hull_meV_per_atom": 0, "band_gap_eV": 0.63, "band_gap_with_spin_orbit_eV": 0.63, "magnetic_order": "none"}, "notes_on_the_results": {"notes": ["At their nearest, the two edges' k-points lie 0.29 Å⁻¹ apart.", "The remaining notes are on the crystal's structure and ground state.", "Only estimates put some other structures of this formula higher, so one may still be lower. They rest partly on stored DFT results in the DFT code's r²SCAN, and partly on a structure that a learned potential relaxed, and DFT didn't."]}, "run_times": {"this_property": ["HSE06 single point with band energies (24 atoms, 42 k-points, bands at 4 k-points): 43 s on 32 vCPUs (AMD EPYC).", "HSE06 single point with band energies (24 atoms, 15 k-points, bands at 2 k-points): 27 s on 16 vCPUs (AMD EPYC).", "HSE06+SOC single point with band energies (24 atoms, 15 k-points, bands at 2 k-points): 2.7 min on 32 vCPUs (AMD EPYC).", "Together these used 1.9 vCPU-hours."]}}